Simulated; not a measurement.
{"material": "amorphous Al₀.₇Er₀.₃O₁.₅ on GaAs", "family": "amorphous insulators on silicon, germanium and other cubic channels", "design": {"channel": "GaAs", "host": "Al", "guest": "Er", "share": 0.3, "nitrogen": 0}, "what": "band alignment of amorphous Al₀.₇Er₀.₃O₁.₅ and GaAs(001), as the mean of 10 stacks", "method": "A stack is periodic, with two abrupt interfaces on GaAs(001), and has no native oxide, interlayer or hydrogen. No fixed charge is added. Both of the channel's faces end in Ga. The insulator has just enough extra anions to take the electrons of the faces' cut bonds. The insulator was melted and quenched between the faces by the learned potential PET-MAD, with every mass set to 25 u, under restraints that keep the channel whole, its back bonds free of anions, the anions apart and the film unpolarised. Then r²SCAN relaxed it for up to about eight steps at one k-point, with the channel's inner planes held, and lined up the two sides by the potentials at their atoms. The insulator's edges are medians over 6 cells of the glass alone, which PET-MAD quenched and r²SCAN relaxed. They are from PBE0 with 1/ε∞ of exact exchange, in one snapshot of PET-MAD's zero-point and 300 K vibrations. The channel's edges are HSE06's at r²SCAN's lattice, with the valence edge raised as spin–orbit coupling raises r²SCAN's. The code is our DFT code, but for the channel's lattice and spin–orbit shift and the glass's ε∞, which are VASP's. VASP is version 6.6.1, in our patched build r9 for the channel, and our patched build r10 for the permittivity. Stacks and cells of the glass are tested by their structures, with limits of our own, and those that fail are left out of the means. A stack fails if no chain of bonds leads through its insulator, if it holds a molecule of N₂, or if it partly crystallised. A cell of the glass fails for either of the last two reasons, and also counts as partly crystallised if neighbouring cations' bond-order vectors q₆ overlap by over 0.5 on average. One with a bond between two anions is also run in r²SCAN on 2×2×2 k-points, and fails unless it has a gap of at least 0.5 eV there. Any that fail several tests are counted under only one. The method's own check against measurements was made without these tests. PET-MAD gives forces in two ways, as the gradient of its energy and by a quicker direct prediction, which needn't agree with it. The glass alone was quenched with the gradient. The stacks, and the glasses in the method's own check against measurements, were quenched with the direct forces. On average, the middles of the stacks' films are 91% as dense as the glass. The optical permittivity is from r²SCAN in VASP.", "check_against_measurements": {"summary": "This method failed its check, against internal photoemission from one group on 12 channels and photoemission from seven groups on silicon. Between channels, a change in the insulator's conduction edge over the channel's valence edge was 0.68 eV off (root mean square), where 0.5 was allowed and predicting no change gives 0.70. A change of insulator was 0.69 eV off for electrons, against 0.64, and 0.87 for holes, against 0.92. Without silica, both were about twice as far off as predicting no change. Against internal photoemission, the conduction edges of insulators other than silica lay 0.5 eV too low on silicon, on average, and 0.5 eV too high on germanium. Barriers for holes were 0.7 eV too high on average, and Al₂O₃'s and HfO₂'s on silicon 0.9 to 2.3 eV too high. Nine of the alloy channels weren't compared, SiGe among them. The channel's gap, which the barrier for electrons subtracts, is unchecked, as are the density, the permittivity and the bonds.", "properties": {}}, "known_limit": "Where our DFT code holds a lanthanide's 4f shell in the core, it uses pslibrary's PAW files with an added f projector. That projector was set by agreement with VASP, so a repeat in VASP isn't wholly independent.", "caveats": ["The potential feels no long-range field, and it sets where the ions near the interface end up, and so the interface's dipole. Melting eight pairs again in r²SCAN moved their mean barriers by up to 0.7 eV, and the standard errors leave that out.", "A stack has a gap if r²SCAN gives it over 0.3 eV at its one k-point. The others are averaged in, and the mean is unsound if they are the majority.", "The learned potential treated Er as Y. DFT has Er with its 4f shell in the core, so the edges leave out any 4f levels.", "By our own rule, a cell is partly crystallised if its cations' strongest Bragg peak is over half a perfect crystal's. Glassy ones have 0.15 to 0.4 of it, and some lie between.", "The hybrid's gaps of these glasses can miss those of real films by about 2 eV either way. Silica's is 9.9 eV against a measured 8.9 (Afanas'ev and Stesmans, 2000)."], "against_photoemission": "This very pair wasn't compared. In the check's Al₂O₃ on GaAs, the insulator's conduction edge over the channel's valence edge is 0.12 eV below one group's measured value, and the barrier for holes is 1.19 eV above what follows from that group's gap of the insulator. This design may miss by another amount.", "percent_of_stacks_with_a_gap": 100.0, "channel_gap_ev": 1.231, "values": {"electron_barrier_ev": 2.161, "hole_barrier_ev": 3.219, "insulator_gap_ev": 6.611, "density_g_cm3": 5.08, "optical_permittivity": 3.036}, "standard_errors_of_sampling": {"electron_barrier_ev": 0.124, "hole_barrier_ev": 0.121, "insulator_gap_ev": 0.083, "density_g_cm3": 0.058, "optical_permittivity": 0.026}, "standard_deviation_between_stacks_ev": 0.359, "with_the_glass_edges_from": {"r2scan": {"electron_barrier_ev": 1.414, "hole_barrier_ev": 1.675}, "hse06": {"electron_barrier_ev": 1.674, "hole_barrier_ev": 2.451}, "dielectric_dependent_pbe0_at_rest": {"electron_barrier_ev": 2.252, "hole_barrier_ev": 3.377}}, "tests_of_the_structures": {"stacks": {"calculated": 10, "passed": 10}, "cells_of_the_glass": {"calculated": 6, "passed": 6}}, "definitions": "The barrier for holes is the channel's valence edge less the insulator's, and that for electrons is the insulator's conduction edge less the channel's. By our own rule, the glass's valence edge passes over one filled level for every 20 anions, which in oxides usually puts it 0.2 to 0.7 eV under the highest, and with nitrogen can put it further. Its conduction edge passes over up to as many empty levels that are spread over fewer than ten atoms.", "run_times": ["r²SCAN and HSE06 on the channel's crystal in our DFT code (8 atoms): 46 s on 16 vCPUs (Intel Xeon).", "melt and quench of the insulator on the channel with PET-MAD, 10 runs (250 atoms): 1,013 to 1,496 s each on 16 vCPUs (AMD EPYC, Intel Xeon).", "r²SCAN relaxation of the stack in our DFT code, 10 runs (250 atoms): 264 to 833 s each on 16 vCPUs (AMD EPYC, Intel Xeon).", "melt, quench and vibrations of the glass with PET-MAD, on its energy's gradient, 6 runs (115 atoms): 2,945 to 4,943 s each on 4 vCPUs (AMD EPYC).", "r²SCAN relaxation of the glass in our DFT code, 6 runs (115 atoms): 120 to 340 s each on 16 vCPUs (AMD EPYC, Intel Xeon).", "levels of the glass in our DFT code, once with HSE06 and twice with dielectric-dependent PBE0, 6 runs (115 atoms): 183 to 378 s each on 16 vCPUs (AMD EPYC, Intel Xeon)."]}